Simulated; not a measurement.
{"kind": "the pinning of a ferroelectric domain wall by a point defect", "material": "GaN", "phase": "wurtzite (P6₃mc), whose non-polar parent has flat hexagonal layers. That phase is assumed, and needn't be the stable one, nor switch in practice", "condition": "on its own relaxed lattice", "wall": "180° wall on (10-10), the zigzag inversion boundary IDB*", "defect": "Nb in place of Ga, with a charge of +2", "site": "at (0.333, 0.667, 0) of the non-polar parent's cell", "method": "Plane-wave PAW DFT at 0 K, with no applied field and no zero-point energy, in our DFT code, whose builds are named with the runs below. The main method is r²SCAN+rVV10, on whose forces the structures were relaxed. The periodic cell has 216 sites and two walls, and is 25 Å long. Its vectors are held at the clean cell's, midway through a step. The defect repeats every 9.5 Å along the wall, one to 99 Å², and every energy is for that area. A uniform background balances its charge, with no correction. Its images make a charged sheet, whose field can attract a wall that is more polarisable than a domain. One wall was put at 4 places, 2.8 Å apart. At each, the defect began on its own site, wherever the switching had carried that, and its diffusion wasn't searched. Deep in a domain the defect lies 7.3 Å or more from either wall. Each time DFT relaxed it, the learned potential PET-MAD then relaxed 11 shaken copies, and DFT tried the lowest other forms that it found, and those from the wall's other places, if any. A wall's stated distance leaves out any slide or lean of under a fifth of a step. At its lowest place, the host's moves and any empty site count from a clean cell whose wall lies only about there, which can shift them by 0.1 Å or more. A climbing elastic band joins each place to the next. It began on the clean wall's path, and on another too where PET-MAD found a lower one from other orders of the moving rows. The wall was held flat, so that all the rows of atoms in one plane reverse together, and PET-MAD proposed the band's steps. A wall that moves row by row meets lower barriers. The values in r²SCAN, PBEsol, LDA and HSE06 are single points on the main method's structures, stretched to each one's own lattice, which tend to agree better than separate relaxations would. Our DFT code's energies are on a shifted 2×2×1 k-mesh, at a cutoff of 540 eV (510 in HSE06). Its search for lower electronic states was on for each of those points, which were closed shells, without spin.", "numerical_checks": "For 55 cases in AlN, GaN and ZnO, a cell of 1.5 or 2 times the area, with longer columns, changed 54 bindings by 0.012 eV on average (7% of their mean size, and 0.15 eV at most, though some under 0.04 eV rose by half or more), and one by 0.22 eV, or 46% (GaN's N vacancy with a charge of +3, which took another form in the wider cell). But the barrier through the defect, less the clean wall's, fell in 46 of the 47 that have one, on average by about 100% of its mean size, and in nine enough to change its sign. For three defects in PbTiO₃, at 2.25 times the area, those two changes were 27% and 87%. For six at HfO₂'s Pbca wall, at twice the area, they were 7% and 104%, and for a charged vacancy the second changed sign. At another of HfO₂'s (010) walls three bindings fell by 8 to 38%, most for a charged vacancy that had held the wall partway through a step. So barriers, and such bindings, hold only for the cell that is named. Other walls of fluorites, and the niobates, hadn't been compared so. In 16 cases VASP's bindings on the same structures differed by 4% on average. Three times as many shaken copies changed none of 15 defects in AlN, HfO₂ and PbTiO₃ by over 1 meV, but shakes can miss a lower form altogether. Only fluorites can have had such starts, and the method says if they did. ", "series": ["The 180° wall on (10-10), the zigzag inversion boundary IDB*, in GaN, on its own relaxed lattice, with a defect at (0.333, 0.667, 0) of the non-polar parent's cell, in a supercell of 216 sites, changing the defect"], "lab_check": "No measured barrier or binding energy was found, nor any directly measured wall energy, so those are unchecked. The main method met five of six marks on walls' structure and gap, which were set beforehand. At GaN's (10-10) wall one domain's Ga layers lie 7.5 pm along c from the other's N layers, against a measured 8 ± 1 (7% less), and the wall expands by 4.7 pm, against 0 ± 4, which is the miss (1.7% of the planes' spacing; Labat et al., doi:10.1021/acsnano.5b03857). That plane is lower than (11-20), as is seen. The gap there is unchanged within 0.4%, where luminescence suggests a fall of 0.55% (arXiv:1607.04036). That met its mark only barely, so small changes of a gap shouldn't be trusted. In GaN with 31% Sc, the steps between facing columns are 2% larger for the metals, and 15% smaller for N, than those imaged in a film that its authors modelled at that share (arXiv:2312.08645).", "frame": "The wall lies in the xy plane, with the domain A above it and B below, and a step moves it upwards, so that B grows. From the non-polar parent, A's cations are shifted against its anions towards +x, and B's towards −x, and at a 90° wall both towards +z as well. A row is a line of atoms along x.", "meanings": "The binding energy is how far the lowest of the wall's places lies below the defect deep in the domain that it prefers. It's about zero or negative for a defect that repels the wall. The highest climb is the largest rise from any place to a later one as the wall passes, where steps beyond those calculated are taken to have the clean barrier.", "binding_energy_eV": {"r²SCAN+rVV10": 0.203, "r²SCAN": 0.2, "PBEsol": 0.2, "LDA": 0.203, "HSE06": 0.202}, "energy_deep_in_B_less_that_deep_in_A_eV": {"r²SCAN+rVV10": 0.0, "r²SCAN": 0.0, "PBEsol": 0.0, "LDA": 0.0, "HSE06": 0.0}, "clean_wall's_barrier_eV": {"r²SCAN+rVV10": 3.439, "r²SCAN": 3.418, "PBEsol": 3.305, "LDA": 3.459, "HSE06": 3.425}, "barrier_of_the_step_through_the_defect_upwards_and_downwards_eV": {"r²SCAN+rVV10": [2.725, 2.919], "r²SCAN": [2.717, 2.914], "PBEsol": [2.587, 2.767], "LDA": [2.69, 2.862], "HSE06": [2.71, 2.911]}, "highest_climb_to_pass_the_defect_upwards_and_downwards_eV": {"r²SCAN+rVV10": [3.703, 3.642], "r²SCAN": [3.68, 3.618], "PBEsol": [3.547, 3.505], "LDA": [3.707, 3.662], "HSE06": [3.696, 3.627]}, "agreement": "The methods agree on the sign of the defect's binding energy to the wall, and span 1% of the largest value. The methods agree on the sign of the barrier of the step through the defect, as the mean of its two directions, less the clean wall's, and span 12% of the largest value. The methods agree on the sign of the highest climb to pass the defect, in the harder direction, less the clean wall's barrier, and span 10% of the largest value.", "as_the_wall_passes": {"states": ["defect deep in A", "wall 3.7 Å below the defect", "top of band 1", "wall 0.9 Å below the defect", "top of band 2", "wall 1.8 Å above the defect", "top of band 3", "wall 4.6 Å above the defect", "defect deep in B"], "energies_eV": {"r²SCAN+rVV10": [0.0, 0.055, 3.337, -0.009, 2.717, -0.203, 3.5, -0.027, 0.0], "r²SCAN": [0.0, 0.055, 3.321, -0.003, 2.714, -0.2, 3.48, -0.027, 0.0], "PBEsol": [0.0, 0.049, 3.192, -0.02, 2.567, -0.2, 3.348, -0.024, 0.0], "LDA": [0.0, 0.05, 3.344, -0.032, 2.658, -0.203, 3.503, -0.025, 0.0], "HSE06": [0.0, 0.059, 3.336, -0.002, 2.708, -0.202, 3.493, -0.026, 0.0]}}, "in_r²SCAN+rVV10": {"clean_wall_energy_mJ_per_m2": 343, "single_domain": {"lattice_Å": {"a": 3.177, "c": 5.174}, "change_of_polarisation_as_the_wall_passes_by_Berry_phases_µC_per_cm2": 268.4}, "deep_in_A": {"Nb in place of Ga": {"distances_to_the_nearest_counter_ions_Å": [1.95, 1.95, 1.95, 1.95, 3.17], "Bader_charge": 2.39}, "furthest_move_of_a_host_atom": "Ga, by 0.09 Å"}, "deep_in_B": {"Nb in place of Ga": {"distances_to_the_nearest_counter_ions_Å": [1.95, 1.95, 1.95, 1.95, 3.17], "Bader_charge": 2.39}, "furthest_move_of_a_host_atom": "Ga, by 0.09 Å"}, "at_the_lowest_of_the_wall's_places": {"Nb in place of Ga": {"distances_to_the_nearest_counter_ions_Å": [1.93, 1.93, 1.95, 1.96, 3.18], "Bader_charge": 2.4}, "furthest_move_of_a_host_atom": "Ga, by 0.10 Å"}}, "from_the_last_filled_level_to_the_first_empty_one_on_the_k-mesh_deep_in_A_deep_in_B_and_at_the_lowest_place_eV": {"about": "The charged sheet bends the bands across this cell, which can narrow these by 1 eV or more, and in a squat cell its images can widen them. So they're neither the crystal's gap nor a lone defect's level.", "r²SCAN+rVV10": [2.14, 2.15, 2.2], "HSE06": [2.95, 2.95, 3.0], "with_the_walls_and_no_defect": {"r²SCAN+rVV10": 3.28, "HSE06": 4.11}}, "structure_in_r²SCAN+rVV10": {"about": "The atoms within 3.9 Å of the defect at the lowest of the wall's places, in Å from it.", "atoms": ["Nb 0.000 0.000 0.000", "N 0.594 1.601 0.899", "N 0.594 -1.601 0.899", "N 0.607 0.000 -1.858", "N -1.959 0.000 -0.014", "N 3.177 0.000 -0.008", "Ga -2.630 1.633 0.897", "Ga -2.631 -1.633 0.897", "Ga 2.618 0.000 -1.882", "Ga -0.040 3.230 -0.022", "Ga -0.040 -3.230 -0.022", "Ga 2.668 -1.609 0.913", "Ga 2.668 1.610 0.913", "Ga -0.046 1.638 -2.820", "Ga -0.046 -1.638 -2.820", "Ga -2.656 0.000 -1.922", "Ga 0.704 1.601 2.910", "Ga 0.704 -1.601 2.910", "N 0.046 0.000 3.709", "N 0.607 3.175 -1.841", "N 0.607 -3.175 -1.841", "N -1.968 3.177 -0.021", "N -1.968 -3.177 -0.021", "N -1.982 1.590 -2.764", "N -1.982 -1.590 -2.764"]}, "run_times": ["r²SCAN+rVV10 relaxation of the unit cell in our DFT code, with starts or steps proposed by the learned potential PET-MAD, and its Berry phases (4 atoms): 25 s on 8 vCPUs (AMD EPYC).", "r²SCAN+rVV10 relaxations and elastic bands of a clean wall in our DFT code, with starts or steps proposed by the learned potential PET-MAD (36 atoms): 317 s on 8 vCPUs (AMD EPYC).", "r²SCAN+rVV10 single points in our DFT code, with a search for lower electronic states (36 atoms): 57 s on 8 vCPUs (AMD EPYC).", "r²SCAN+rVV10 relaxations and elastic bands of the clean wall in the defect's cell, in our DFT code, with starts or steps proposed by the learned potential PET-MAD (216 atoms): 1,372 s on 32 vCPUs (AMD EPYC).", "r²SCAN+rVV10 relaxations of the defect with the wall at one place, in our DFT code, with starts or steps proposed by the learned potential PET-MAD, 6 runs (216 atoms): 170 to 306 s each on 16 vCPUs (AMD EPYC).", "r²SCAN+rVV10 relaxations in our DFT code, where the defect's forms at the wall's places differed, from each other's: 6 s on 16 vCPUs (AMD EPYC).", "r²SCAN+rVV10 elastic bands of one step of the wall, in our DFT code, with starts or steps proposed by the learned potential PET-MAD, 3 runs (216 atoms): 1,427 to 2,462 s each on 16 vCPUs (AMD EPYC).", "r²SCAN+rVV10 single points in our DFT code, with a search for lower electronic states, 2 runs (216 atoms): 288 to 1,008 s each on 16 vCPUs (AMD EPYC).", "r²SCAN relaxation of the unit cell in our DFT code, with starts or steps proposed by the learned potential PET-MAD, and its Berry phases (4 atoms): 25 s on 8 vCPUs (AMD EPYC).", "r²SCAN single points in our DFT code, with a search for lower electronic states, 2 runs (216 atoms): 179 to 1,306 s each on 16 vCPUs (AMD EPYC).", "PBEsol relaxation of the unit cell in our DFT code, with starts or steps proposed by the learned potential PET-MAD, and its Berry phases (4 atoms): 22 s on 8 vCPUs (AMD EPYC).", "PBEsol single points in our DFT code, with a search for lower electronic states, 2 runs (216 atoms): 154 to 344 s each on 16 vCPUs (AMD EPYC).", "LDA relaxation of the unit cell in our DFT code, with starts or steps proposed by the learned potential PET-MAD, and its Berry phases (4 atoms): 28 s on 8 vCPUs (AMD EPYC).", "LDA single points in our DFT code, with a search for lower electronic states, 2 runs (216 atoms): 149 to 1,311 s each on 16 vCPUs (AMD EPYC, Intel Xeon).", "HSE06 relaxation of the unit cell in our DFT code, with starts or steps proposed by the learned potential PET-MAD (4 atoms): 28 s on 8 vCPUs (AMD EPYC).", "HSE06 single points in our DFT code, with a search for lower electronic states (216 atoms): 109 s on one H200.", "HSE06 single points in our DFT code, with a search for lower electronic states (216 atoms): 12,640 s on 32 vCPUs (AMD EPYC 9755)."]}